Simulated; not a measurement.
{"series": "Core levels of bare oxides", "what_changes": "the oxide", "about": "These values are gathered from the members' own records, and the series may have further members that aren't given here. A pair of members is compared in the methods that have both. The methods disagree on it if two put it in opposite orders, each by more than any stated margin, and it's otherwise too close to tell if one is within that margin. Signs are counted likewise. A percentage is null where the mean size is within the margin. Agreement between methods doesn't show that they're right.", "quantities": [{"quantity": "shift from the substrate's own line, of a top atom of the substrate's anion, in eV", "methods_and_checks": ["Plane-wave PAW DFT in VASP 6.6.1, as the difference of total energies with and without a core hole, corrected on a surface for the hole's periodic images. Each functional takes the same structure, which r²SCAN+rVV10 in our DFT code relaxed, mostly from a learned potential's proposal. Each element's binding energies are tied to one measured line, so the functionals' agreement on their size shows little, and it's their changes between members that test them. The runs have a frozen core, and on our test molecules r²SCAN's 2p shifts of Al, Si, P and S were on average 6 to 7% larger than all-electron PySCF's, by up to 0.6 eV, and some metals' were off by as large a share or more. A small shift whose initial- and final-state parts nearly cancel can be off by a larger one. A member with unlike atoms of an element gives the sort that its note names. Unless the quantity names an element, that atom can be of another element from one member to the next, as the one that binds comes first. Outside metals each face has its own zero, its vacuum level, so a change of binding energy between faces includes that of their potentials, and spectra wouldn't show it as it stands. Members can differ in their site and coverage, and their own records have the known errors."], "members": [{"member": "bare MgO(100)", "note": "1s of O bonded to 5 Mg", "r²SCAN": -0.16, "HSE06": -0.14, "PBEsol": -0.14}, {"member": "bare α-Al₂O₃(0001)", "note": "1s of O bonded to 3 Al", "r²SCAN": 0.14, "HSE06": 0.16, "PBEsol": 0.14}, {"member": "bare α-quartz SiO₂(0001), closed by siloxane bridges", "note": "1s of O bonded to 2 Si; only the highest 21 of the 35 such atoms; its sort is unchecked against measurements", "r²SCAN": 0.32, "HSE06": 0.33, "PBEsol": 0.35}, {"member": "bare anatase TiO₂(101)", "note": "1s of O bonded to 2 Ti", "r²SCAN": 0.0, "HSE06": -0.01, "PBEsol": 0.01}, {"member": "bare Cu₂O(111)", "note": "1s of O bonded to 3 Cu; its sort is unchecked against measurements", "r²SCAN": -0.62, "HSE06": -0.69, "PBEsol": -0.58}, {"member": "bare wurtzite ZnO(10-10)", "note": "1s of O bonded to 3 Zn", "r²SCAN": -0.73, "HSE06": -0.74, "PBEsol": -0.68}, {"member": "bare β-Ga₂O₃(010)", "note": "1s of O bonded to 2 Ga; its sort is unchecked against measurements", "r²SCAN": -0.86, "HSE06": -0.87, "PBEsol": -0.8}, {"member": "bare bixbyite Y₂O₃(111)", "note": "1s of O bonded to 3 Y; its sort is unchecked against measurements", "r²SCAN": -0.72, "HSE06": -0.74, "PBEsol": -0.7}, {"member": "bare monoclinic ZrO₂(-111)", "note": "1s of O bonded to 2 Zr; its sort is unchecked against measurements", "r²SCAN": -0.94, "HSE06": -1.01, "PBEsol": -0.9}, {"member": "bare bixbyite In₂O₃(111)", "note": "1s of O bonded to 3 In; only the highest 3 of the 12 such atoms", "r²SCAN": -0.83, "HSE06": -0.85, "PBEsol": -0.72}, {"member": "bare rutile SnO₂(110)", "note": "1s of O bonded to 2 Sn; its sort is unchecked against measurements", "r²SCAN": -1.56, "HSE06": -1.59, "PBEsol": -1.36}, {"member": "bare hexagonal La₂O₃(0001)", "note": "1s of O bonded to 3 La; its own record has a doubt; its sort is unchecked against measurements. Its energy was slow to settle, as La₂O₃'s is without a hole too.", "r²SCAN": -0.03, "HSE06": -0.02, "PBEsol": -0.06}, {"member": "bare monoclinic HfO₂(-111)", "note": "1s of O bonded to 2 Hf; its sort is unchecked against measurements", "r²SCAN": -1.13, "HSE06": -1.18, "PBEsol": -1.08}, {"member": "bare monoclinic WO₃(001)", "note": "1s of O bonded to W; its sort is unchecked against measurements", "r²SCAN": 0.05, "HSE06": 0.13, "PBEsol": 0.02}], "agreement": {"margin": 0.1, "all methods": {"on_each_member's_sign": {"agree": 11, "disagree": 0, "too_close_to_tell": 3}, "on_each_pair's_order": {"agree": 78, "disagree": 0, "too_close_to_tell": 13}}, "HSE06 against r²SCAN": {"on_each_member's_sign": {"agree": 11, "disagree": 0, "too_close_to_tell": 3}, "on_each_pair's_order": {"agree": 81, "disagree": 0, "too_close_to_tell": 10}, "mean_difference": -0.0107, "mean_absolute_difference_as_percent_of_the_mean_size": 5.3, "mean_absolute_difference_in_changes_between_members_as_percent_of_their_mean_size": 6.8}, "PBEsol against r²SCAN": {"on_each_member's_sign": {"agree": 11, "disagree": 0, "too_close_to_tell": 3}, "on_each_pair's_order": {"agree": 78, "disagree": 0, "too_close_to_tell": 13}, "mean_difference": 0.0407, "mean_absolute_difference_as_percent_of_the_mean_size": 8.5, "mean_absolute_difference_in_changes_between_members_as_percent_of_their_mean_size": 9.4}}}, {"quantity": "shift from the substrate's own line, of a top atom of the substrate's cation, metal or semiconductor, in eV", "methods_and_checks": ["Plane-wave PAW DFT in VASP 6.6.1, as the difference of total energies with and without a core hole, corrected on a surface for the hole's periodic images. Each functional takes the same structure, which r²SCAN+rVV10 in our DFT code relaxed, mostly from a learned potential's proposal. Each element's binding energies are tied to one measured line, so the functionals' agreement on their size shows little, and it's their changes between members that test them. The runs have a frozen core, and on our test molecules r²SCAN's 2p shifts of Al, Si, P and S were on average 6 to 7% larger than all-electron PySCF's, by up to 0.6 eV, and some metals' were off by as large a share or more. A small shift whose initial- and final-state parts nearly cancel can be off by a larger one. A member with unlike atoms of an element gives the sort that its note names. Unless the quantity names an element, that atom can be of another element from one member to the next, as the one that binds comes first. Outside metals each face has its own zero, its vacuum level, so a change of binding energy between faces includes that of their potentials, and spectra wouldn't show it as it stands. Members can differ in their site and coverage, and their own records have the known errors."], "members": [{"member": "bare MgO(100)", "note": "2p3/2 of Mg bonded to 5 O", "r²SCAN": 0.73, "HSE06": 0.77, "PBEsol": 0.74}, {"member": "bare α-Al₂O₃(0001)", "note": "2p3/2 of Al bonded to 3 O", "r²SCAN": 0.35, "HSE06": 0.43, "PBEsol": 0.44}, {"member": "bare α-quartz SiO₂(0001), closed by siloxane bridges", "note": "2p3/2 of Si bonded to 4 O; its sort is unchecked against measurements", "r²SCAN": -0.09, "HSE06": -0.09, "PBEsol": -0.06}, {"member": "bare anatase TiO₂(101)", "note": "2p3/2 of Ti bonded to 5 O", "r²SCAN": -0.14, "HSE06": -0.21, "PBEsol": -0.12}, {"member": "bare Cu₂O(111)", "note": "2p3/2 of Cu bonded to 2 O; its own record has a doubt; its sort is unchecked against measurements. Its energy was slow to settle, probably as electrons drifted into a level that the hole pulls down, so every functional's value may include some or all of that transfer.", "r²SCAN": 0.27, "HSE06": 0.31, "PBEsol": 0.28}, {"member": "bare wurtzite ZnO(10-10)", "note": "2p3/2 of Zn bonded to 3 O", "r²SCAN": 0.82, "HSE06": 0.88, "PBEsol": 0.78}, {"member": "bare β-Ga₂O₃(010)", "note": "2p3/2 of Ga bonded to 3 O; its sort is unchecked against measurements", "r²SCAN": 0.5, "HSE06": 0.51, "PBEsol": 0.5}, {"member": "bare bixbyite Y₂O₃(111)", "note": "3d5/2 of Y bonded to 6 O; its sort is unchecked against measurements", "r²SCAN": -0.36, "HSE06": -0.37, "PBEsol": -0.33}, {"member": "bare monoclinic ZrO₂(-111)", "note": "3d5/2 of Zr bonded to 6 O; its sort is unchecked against measurements", "r²SCAN": 0.02, "HSE06": 0.04, "PBEsol": 0.03}, {"member": "bare bixbyite In₂O₃(111)", "note": "3d5/2 of In bonded to 6 O; the mean of 1 at -0.51 and 3 at -0.18 in r²SCAN", "r²SCAN": -0.27, "HSE06": -0.29, "PBEsol": -0.22}, {"member": "bare rutile SnO₂(110)", "note": "3d5/2 of Sn bonded to 6 O; its sort is unchecked against measurements", "r²SCAN": -0.59, "HSE06": -0.64, "PBEsol": -0.49}, {"member": "bare monoclinic HfO₂(-111)", "note": "4f7/2 of Hf bonded to 6 O; its sort is unchecked against measurements", "r²SCAN": 0.1, "HSE06": 0.12, "PBEsol": 0.11}, {"member": "bare monoclinic WO₃(001)", "note": "4f7/2 of W bonded to 6 O; its own record has a doubt; its sort is unchecked against measurements. Its energy was slow to settle, probably as electrons drifted into a level that the hole pulls down, so every functional's value may include some or all of that transfer.", "r²SCAN": 0.09, "HSE06": 0.07, "PBEsol": 0.12}], "agreement": {"margin": 0.1, "all methods": {"on_each_member's_sign": {"agree": 9, "disagree": 0, "too_close_to_tell": 4}, "on_each_pair's_order": {"agree": 68, "disagree": 0, "too_close_to_tell": 10}}, "HSE06 against r²SCAN": {"on_each_member's_sign": {"agree": 9, "disagree": 0, "too_close_to_tell": 4}, "on_each_pair's_order": {"agree": 69, "disagree": 0, "too_close_to_tell": 9}, "mean_difference": 0.00769, "mean_absolute_difference_as_percent_of_the_mean_size": 10.2, "mean_absolute_difference_in_changes_between_members_as_percent_of_their_mean_size": 10.1}, "PBEsol against r²SCAN": {"on_each_member's_sign": {"agree": 9, "disagree": 0, "too_close_to_tell": 4}, "on_each_pair's_order": {"agree": 68, "disagree": 0, "too_close_to_tell": 10}, "mean_difference": 0.0269, "mean_absolute_difference_as_percent_of_the_mean_size": 9.9, "mean_absolute_difference_in_changes_between_members_as_percent_of_their_mean_size": 8.2}}}]}